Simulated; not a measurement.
{"material": "amorphous SiO₂/largely crystalline HfO₂ with an oxide layer of Ba, at 10.9×10¹⁴ cations/cm²", "family": "thinner and thicker dipole layers between amorphous silica and largely crystalline hafnia", "design": {"dopant": "Ba", "codopant": null, "share": 50, "cations": 12}, "added_cations_1e14_per_cm2": {"Ba": 10.88}, "method": "Learned potentials made this structure. NEP89 quenched the two films, and PET-MAD relaxed them, and then, with every mass set to 25 u, melted the middle of the stack at 5000 K, held it at 3200 K for 4.5 ps, cooled it to 1400 K in 9 ps and then to 100 K, and relaxed it. r²SCAN at 500 eV (PAW, Γ point, dipole correction) then relaxed it for up to 12 steps, towards 0.12 eV/Å. Atoms tagged 0 stayed where the potentials put them, and those tagged 2 moved as one body. The undoped stacks' and crystalline oxides' values were calculated beforehand in the DFT code, with the same PAW files. A threshold shift is the vacuum step of a blank, which is the same stack with a layer of HfO₂, less this stack's. The blank's layer has as many cations as this one. What HSE06 adds to the blank is taken from a blank with eight. No cell was tested for whether bonds still join the silica to the hafnia.", "check_against_measurements": "At this dose the method failed its check. With La, Al and Y, mean shifts from the blank were 0.37 V off, where predicting no shift gives 0.29, though the three came out in the measured order. From the stack with no layer, which wasn't the check's zero, they were 0.20 V off. The measured values were interpolated or scaled from other doses, and the other elements and quantities are unchecked at this one. No measured shift was compared for Ba.", "limits": "There is no silicon channel, gate metal or fixed charge, and the layer was put at the interface by hand. The potentials have no explicit long-range electrostatics. PET-MAD's energies favour large dipoles more than r²SCAN's do, so it probably exaggerates differences between layers. The slab's free faces can set its gap. The melt's height is fixed by an assumed volume for each oxide, which the added thickness mostly repeats.", "note": "This is one small glass. Its step scatters from glass to glass by 0.6 to 1.2 V, depending on the layer, so only the mean of many is a prediction. A state's shares are as the DFT code divides it among the atoms, and another division would give other shares.", "zero_of_the_shifts": "The blank only adds HfO₂ to HfO₂, which should shift nothing, yet its vacuum step lies 0.41 ± 0.05 V from that of the stack with no layer, for an unknown cause. So the zero of these shifts is unsure by about that much, and those from the blank were mostly more negative than the measured ones.", "threshold_shift_of_all_cells_V": {"mean": -1.905, "standard_error": 0.092, "cells": 128, "mean_from_the_stack_with_no_layer": -1.495}, "r2SCAN": {"vacuum_step_hafnia_less_silica_eV": 0.164, "slab_gap_eV": 3.297, "highest_filled_state_shares": {"Si": 0.0, "O": 0.9, "Hf": 0.01, "Ba": 0.1}, "lowest_empty_state_shares": {"Si": 0.15, "O": 0.67, "Hf": 0.01, "Ba": 0.17}, "threshold_shift_V": -1.668, "largest_force_left_eV_per_angstrom": 0.105, "dopants": {"Ba": {"effective_coordination_number": 5.34, "oxygen_bond_angstrom": 2.673, "share_of_its_oxygens_on_Si": 0.51, "share_of_its_oxygens_on_Hf": 0.46}}, "Si_O_Si_bridges": 41, "oxygens_on_one_Si": 14, "O_O_bonds": 0}, "structure_from_the_learned_potentials": {"cell_angstrom": [10.5, 10.5, 31.0], "elements": "Si O Si O O O O O O Si O O Si O O O Si O O O Si O O O Si O O O O O Si O Si Si Si Si Si Si O O O O O Si Si O O O Si O O Si O Si Si O O Si O Si O O O O Si O O O O O Si O O Hf O O O O O O O O Hf Hf O Hf O O Hf O O O O O O O O O Hf Hf Hf Hf Hf Hf Hf O Hf O O O O O Hf Hf Hf Hf O O O Hf O O O Hf O O O Hf O O O O O Hf Hf O O O O Hf O Hf O O O Ba O O Ba O O O Ba Ba Ba O Ba Ba O Ba O Ba Ba Ba O O Ba O", "tags": "001010011000010001111111000001010000111000110110110101100110010001101110211221221112112121212112221212111221111211212211222211222212122112121221111111111111111111111111", "positions_angstrom": [[4.132, 8.754, 5.741], [2.688, 8.373, 5.039], [10.02, 3.194, 11.617], [7.721, 10.191, 6.102], [8.773, 9.209, 11.58], [3.812, 10.216, 6.349], [1.936, 1.716, 5.859], [5.411, 1.09, 9.335], [3.082, 0.622, 10.756], [5.612, 3.394, 6.453], [0.353, 2.418, 7.949], [10.269, 0.332, 6.455], [8.254, 7.881, 8.276], [9.53, 2.884, 10.092], [8.756, 3.938, 7.711], [3.432, 5.638, 8.159], [9.342, 2.672, 8.542], [5.67, 7.692, 14.445], [2.356, 8.945, 12.272], [6.797, 3.171, 10.509], [3.104, 7.747, 11.576], [7.346, 7.156, 12.336], [7.965, 1.087, 11.645], [1.222, 6.198, 9.543], [0.407, 1.832, 6.411], [3.043, 1.366, 8.129], [9.001, 9.326, 8.259], [4.945, 4.82, 6.029], [0.233, 7.231, 5.36], [4.115, 2.968, 10.009], [9.237, 6.753, 5.799], [3.184, 7.82, 9.914], [8.638, 3.799, 6.084], [2.546, 6.866, 8.784], [3.883, 5.871, 6.604], [1.753, 7.31, 5.886], [0.774, 6.036, 11.084], [7.293, 2.536, 11.972], [2.464, 2.893, 16.959], [9.83, 2.774, 5.584], [2.514, 5.866, 5.709], [5.71, 3.415, 8.057], [6.087, 2.471, 12.991], [5.015, 7.517, 16.008], [7.04, 8.724, 5.883], [5.658, 5.405, 13.157], [2.393, 3.831, 14.51], [8.46, 1.379, 8.065], [5.673, 2.712, 9.479], [0.454, 2.049, 12.167], [4.424, 7.41, 6.629], [8.494, 7.642, 11.327], [5.634, 8.903, 5.079], [5.839, 6.964, 13.007], [8.173, 10.323, 12.688], [9.16, 6.843, 7.422], [8.917, 5.226, 5.371], [3.778, 1.364, 9.579], [8.03, 7.39, 9.785], [3.354, 1.25, 6.56], [6.888, 8.104, 7.404], [0.412, 4.561, 11.58], [7.098, 3.296, 5.787], [4.581, 2.198, 6.049], [8.854, 0.055, 7.215], [6.017, 6.512, 16.823], [1.03, 1.169, 18.842], [1.863, 7.658, 7.506], [6.805, 9.904, 13.36], [4.659, 7.59, 12.026], [3.308, 2.936, 15.567], [8.114, 7.74, 5.136], [9.131, 1.571, 25.907], [6.743, 1.705, 20.229], [7.948, 5.035, 22.326], [6.322, 1.569, 25.957], [9.132, 5.074, 25.904], [10.473, 1.624, 22.125], [1.392, 3.32, 24.145], [3.887, 8.57, 25.908], [5.234, 8.606, 21.573], [1.266, 5.348, 18.69], [1.7, 8.569, 20.266], [10.426, 10.318, 25.533], [0.959, 8.877, 18.423], [6.692, 4.995, 20.674], [3.882, 1.576, 25.903], [5.309, 4.997, 22.172], [7.759, 1.571, 24.434], [3.514, 6.907, 15.954], [3.923, 6.819, 23.948], [2.812, 1.552, 22.322], [9.137, 8.572, 25.907], [8.049, 3.382, 20.182], [2.767, 3.314, 20.357], [3.879, 5.074, 25.908], [6.321, 5.069, 25.958], [3.916, 3.327, 23.948], [1.434, 5.141, 20.638], [5.176, 6.82, 25.534], [9.18, 6.739, 21.793], [2.51, 5.071, 24.432], [9.351, 3.331, 21.808], [9.194, 10.486, 21.843], [4.224, 6.788, 21.739], [6.642, 3.321, 24.144], [10.428, 6.82, 25.529], [0.294, 3.341, 20.359], [0.29, 7.158, 20.703], [7.914, 1.607, 22.249], [10.427, 5.081, 22.058], [9.168, 3.319, 23.95], [9.947, 10.324, 18.494], [4.161, 3.27, 21.784], [7.758, 5.071, 24.433], [4.107, 10.199, 21.884], [9.171, 10.319, 23.95], [1.072, 5.071, 25.955], [9.59, 0.962, 16.92], [1.452, 1.633, 20.703], [1.071, 1.569, 25.961], [6.328, 8.572, 25.959], [6.645, 10.319, 24.142], [5.171, 3.321, 25.531], [8.38, 8.611, 22.215], [3.283, 1.398, 14.949], [6.647, 6.822, 24.147], [5.179, 10.319, 25.532], [1.395, 10.321, 24.145], [3.921, 10.317, 23.951], [0.346, 9.995, 20.832], [9.171, 6.822, 23.947], [5.496, 3.418, 20.099], [2.514, 8.572, 24.434], [2.508, 1.571, 24.434], [5.277, 1.376, 21.623], [2.797, 5.087, 22.264], [1.398, 6.822, 24.14], [2.696, 8.58, 22.287], [10.422, 3.319, 25.534], [8.468, 0.386, 19.964], [7.763, 8.571, 24.435], [1.078, 8.569, 25.957], [2.99, 10.286, 20.217], [2.17, 6.383, 11.928], [4.429, 10.482, 13.145], [2.846, 6.84, 20.261], [8.608, 3.458, 12.441], [0.685, 10.37, 10.856], [5.366, 6.331, 20.025], [8.623, 8.998, 17.776], [4.791, 3.51, 15.832], [3.894, 5.073, 18.022], [3.538, 0.502, 17.697], [7.43, 10.343, 15.952], [8.114, 6.419, 20.118], [6.427, 8.494, 19.07], [0.526, 1.621, 14.73], [9.712, 5.097, 15.939], [10.485, 3.326, 17.785], [5.104, 9.026, 16.634], [9.696, 6.753, 17.967], [3.879, 3.87, 12.472], [1.329, 6.056, 14.906], [9.998, 6.97, 11.497], [5.973, 0.741, 18.753], [7.074, 4.615, 15.173], [9.306, 0.08, 13.782]]}, "structure_after_r2SCAN": {"cell_angstrom": [10.5, 10.5, 31.0], "elements": "Si O Si O O O O O O Si O O Si O O O Si O O O Si O O O Si O O O O O Si O Si Si Si Si Si Si O O O O O Si Si O O O Si O O Si O Si Si O O Si O Si O O O O Si O O O O O Si O O Hf O O O O O O O O Hf Hf O Hf O O Hf O O O O O O O O O Hf Hf Hf Hf Hf Hf Hf O Hf O O O O O Hf Hf Hf Hf O O O Hf O O O Hf O O O Hf O O O O O Hf Hf O O O O Hf O Hf O O O Ba O O Ba O O O Ba Ba Ba O Ba Ba O Ba O Ba Ba Ba O O Ba O", "tags": "001010011000010001111111000001010000111000110110110101100110010001101110211221221112112121212112221212111221111211212211222211222212122112121221111111111111111111111111", "positions_angstrom": [[4.132, 8.754, 5.741], [2.688, 8.373, 5.039], [9.964, 3.244, 11.633], [7.721, 10.191, 6.102], [8.496, 9.2, 11.348], [3.812, 10.216, 6.349], [1.936, 1.716, 5.859], [5.325, 1.131, 9.422], [2.944, 0.777, 10.8], [5.612, 3.394, 6.453], [0.353, 2.418, 7.949], [10.269, 0.332, 6.455], [8.254, 7.881, 8.276], [9.526, 2.885, 10.093], [8.756, 3.938, 7.711], [3.432, 5.638, 8.159], [9.342, 2.672, 8.542], [5.788, 7.449, 14.486], [2.382, 8.975, 12.223], [6.781, 3.189, 10.489], [3.112, 7.739, 11.586], [7.342, 7.059, 12.312], [7.937, 1.099, 11.65], [1.215, 6.216, 9.541], [0.407, 1.832, 6.411], [3.043, 1.366, 8.129], [9.001, 9.326, 8.259], [4.945, 4.82, 6.029], [0.233, 7.231, 5.36], [4.063, 3.06, 9.99], [9.237, 6.753, 5.799], [3.232, 7.776, 9.919], [8.638, 3.799, 6.084], [2.546, 6.866, 8.784], [3.883, 5.871, 6.604], [1.753, 7.31, 5.886], [0.74, 6.098, 11.082], [7.24, 2.539, 11.951], [2.484, 2.588, 17.001], [9.83, 2.774, 5.584], [2.514, 5.866, 5.709], [5.71, 3.415, 8.057], [6.013, 2.425, 12.936], [4.959, 7.273, 15.98], [7.04, 8.724, 5.883], [5.57, 5.298, 12.997], [2.175, 3.599, 14.599], [8.46, 1.379, 8.065], [5.621, 2.752, 9.499], [0.422, 2.15, 12.23], [4.424, 7.41, 6.629], [8.423, 7.605, 11.263], [5.634, 8.903, 5.079], [5.829, 6.849, 12.981], [8.16, 10.263, 12.597], [9.16, 6.843, 7.422], [8.917, 5.226, 5.371], [3.691, 1.449, 9.614], [8.002, 7.265, 9.728], [3.354, 1.25, 6.56], [6.888, 8.104, 7.404], [0.293, 4.651, 11.576], [7.098, 3.296, 5.787], [4.581, 2.198, 6.049], [8.854, 0.055, 7.215], [5.898, 6.264, 16.855], [0.896, 0.891, 18.798], [1.863, 7.658, 7.506], [6.871, 9.914, 13.439], [4.653, 7.613, 12.091], [3.204, 2.713, 15.554], [8.114, 7.74, 5.136], [8.976, 1.294, 25.867], [6.599, 1.448, 20.167], [7.799, 4.759, 22.285], [6.167, 1.291, 25.917], [8.977, 4.796, 25.864], [10.324, 1.336, 22.077], [1.237, 3.042, 24.105], [3.732, 8.292, 25.868], [5.073, 8.331, 21.553], [1.14, 5.064, 18.632], [1.553, 8.284, 20.231], [10.271, 10.041, 25.493], [0.832, 8.588, 18.372], [6.536, 4.724, 20.649], [3.727, 1.299, 25.863], [5.156, 4.721, 22.149], [7.604, 1.293, 24.394], [3.474, 6.666, 15.78], [3.768, 6.542, 23.908], [2.664, 1.273, 22.276], [8.983, 8.294, 25.867], [7.9, 3.116, 20.13], [2.619, 3.033, 20.318], [3.724, 4.796, 25.868], [6.166, 4.792, 25.918], [3.762, 3.049, 23.908], [1.28, 4.864, 20.601], [5.021, 6.543, 25.494], [9.032, 6.459, 21.762], [2.356, 4.794, 24.392], [9.199, 3.049, 21.767], [9.038, 10.208, 21.799], [4.063, 6.512, 21.711], [6.487, 3.043, 24.104], [10.274, 6.543, 25.489], [0.143, 3.059, 20.312], [0.14, 6.869, 20.66], [7.758, 1.331, 22.194], [10.277, 4.797, 22.015], [9.013, 3.042, 23.91], [9.821, 10.036, 18.46], [4.01, 2.991, 21.745], [7.604, 4.793, 24.393], [3.946, 9.923, 21.855], [9.016, 10.041, 23.91], [0.917, 4.793, 25.915], [9.483, 0.656, 16.855], [1.305, 1.355, 20.666], [0.917, 1.292, 25.921], [6.173, 8.294, 25.919], [6.49, 10.042, 24.102], [5.016, 3.043, 25.491], [8.23, 8.332, 22.159], [3.207, 1.198, 14.884], [6.492, 6.544, 24.107], [5.024, 10.041, 25.492], [1.24, 10.043, 24.105], [3.767, 10.04, 23.911], [0.177, 9.696, 20.768], [9.017, 6.544, 23.907], [5.342, 3.152, 20.065], [2.359, 8.294, 24.394], [2.353, 1.293, 24.394], [5.121, 1.077, 21.536], [2.64, 4.812, 22.212], [1.243, 6.545, 24.1], [2.533, 8.303, 22.239], [10.267, 3.042, 25.494], [8.332, 0.128, 19.911], [7.608, 8.293, 24.395], [0.924, 8.291, 25.917], [2.839, 10.002, 20.177], [2.138, 6.404, 11.932], [4.463, 10.495, 13.036], [2.698, 6.56, 20.214], [8.532, 3.482, 12.423], [0.557, 10.375, 11.051], [5.212, 6.063, 20.006], [8.483, 8.723, 17.761], [4.662, 3.378, 15.658], [3.782, 4.826, 18.005], [3.381, 0.186, 17.677], [7.209, 10.147, 16.061], [7.964, 6.145, 20.087], [6.302, 8.212, 19.102], [0.483, 1.351, 14.723], [9.552, 4.858, 15.929], [10.425, 3.041, 17.727], [4.995, 8.768, 16.631], [9.529, 6.465, 17.98], [3.733, 3.757, 12.579], [1.167, 5.852, 14.949], [9.992, 7.094, 11.448], [5.88, 0.526, 18.629], [6.947, 4.5, 15.126], [9.531, -0.171, 13.418]]}, "run_times": ["melt and quench of 2 cells with the learned potential PET-MAD, 64 runs (168 atoms): 2,013 to 5,289 s each on 4 vCPUs (AMD EPYC, Intel Xeon).", "r²SCAN relaxation, 127 runs (168 atoms): 137 to 1,746 s each on 16 vCPUs (AMD EPYC, Intel Xeon).", "HSE06 single point, 4 runs (168 atoms): 495 to 1,125 s each on 16 vCPUs (AMD EPYC, Intel Xeon).", "r²SCAN relaxation (168 atoms): 643 s on 16 vCPUs (AMD EPYC)."]}